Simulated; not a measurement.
{"formula": "Ba3Zn2In3", "space_group": "C2/m", "property": "relaxed structure and formation energy", "method": {"name": "r²SCAN", "program": "dft", "known_error": "On alloys and other crystals with few anions or none in our tests, it missed measured formation enthalpies by 0.05 eV per atom and volumes by 1.5% on average. Its competing phases and elements may have used any of our builds. Put on one zero, their energies agreed within 0.13 meV per atom in nine of ten, but about one magnetic run in fifty ended in another state."}, "notes": ["A learned potential took the relaxation's first steps, and DFT finished it. No distortion of lower symmetry was looked for, except any that an order of spins or orbitals brings, so the crystal may be unstable against one.", "The hull is built from a list of measured and predicted phases of these elements, in the same method. Most of those were relaxed by a learned potential and then loosely by DFT, which in a few left the potential's cell as it was.", "The states at the Fermi level are averaged over about 0.1 eV.", "A label such as Ba1 counts that element's sites, in the structure's order.", "The formation energy is relative to bcc Ba, hcp Zn and tetragonal In."], "structure": {"cell": {"a": 19.746, "b": 4.459, "c": 6.115, "beta": 97.64}, "sites": [["Ba", "2a", 0, 0, 0], ["Ba", "4i", 0.1506, 0, 0.555], ["Zn", "4i", 0.2297, 0, 0.0842], ["In", "2d", 0, 0.5, 0.5], ["In", "4i", 0.3546, 0, 0.9321]], "relaxed_in": "r²SCAN", "before_relaxation": {"source": "a calculated one from the Alexandria database", "space_group": "C2/m", "cell": {"a": 20.12, "b": 4.441, "c": 6.135, "beta": 98.16}, "sites": [["Ba", "2a", 0, 0, 0], ["Ba", "4i", 0.1513, 0, 0.5581], ["Zn", "4i", 0.2326, 0, 0.098], ["In", "2d", 0, 0.5, 0.5], ["In", "4i", 0.3569, 0, 0.9338]]}}, "values": {"formation_energy_eV_per_atom": -0.427, "energy_above_hull_meV_per_atom": 67, "cohesive_energy_eV_per_atom": 2.46, "band_gap_eV": 0.0, "states_at_fermi_level_per_eV_per_atom": 0.51, "unenhanced_sommerfeld_coefficient_mJ_per_K2_per_mol_of_atoms": 1.21, "density_g_per_cm3": 5.52, "volume_Å3_per_atom": 33.35, "magnetic_order": "none", "dimensions_of_bonding": 3, "is_polar": false, "nearest_neighbours_Å": {"Zn–Zn": 2.63, "Zn–In": 2.75, "Ba–Zn": 3.4, "Ba–In": 3.61}, "neighbours": {"Ba1": "8 In (4 at 3.61 and 4 at 3.78 Å) and 4 Ba (2 at 4.21 and 2 at 4.29 Å)", "Ba2": "4 Zn (1 at 3.40, 1 at 3.45 and 2 at 3.75 Å), 6 In (2 at 3.70, 2 at 3.71 and 2 at 3.86 Å) and 2 Ba at 4.21 and 4.29 Å", "Zn": "2 Zn at 2.63 Å, 3 In (1 at 2.75 and 2 at 2.78 Å) and 4 Ba (1 at 3.40, 1 at 3.45 and 2 at 3.75 Å)", "In1": "8 Ba (4 at 3.70 and 4 at 3.78 Å)", "In2": "3 Zn (1 at 2.75 and 2 at 2.78 Å) and 6 Ba (2 at 3.61, 2 at 3.71 and 2 at 3.86 Å)"}, "lowest_mixture_of_other_formulas": [{"formula": "BaIn", "space_group": "Cmcm", "share_of_atoms": 0.55, "formation_energy_eV_per_atom": -0.579, "structure_is_from": "the Materials Project"}, {"formula": "BaZn5", "space_group": "Cmcm", "share_of_atoms": 0.3, "formation_energy_eV_per_atom": -0.26, "structure_is_from": "the Materials Project"}, {"formula": "BaIn2", "space_group": "Imma", "share_of_atoms": 0.15, "formation_energy_eV_per_atom": -0.655, "structure_is_from": "the Materials Project"}], "energy_above_that_mixture_meV_per_atom": 67}, "notes_on_the_results": {"notes": ["Another structure of this formula, one from Alexandria in space group Cmcm, lies 25 meV per atom below the crystal. That structure has a formation energy of −0.453 eV per atom and 32.6 Å³ per atom, and is listed with 16 atoms in its primitive cell. On its own mesh of k-points, that structure's gap is zero in r²SCAN.", "No lower state came from starting with parallel or opposed spins."]}, "run_times": {"relaxation_and_ground_state": ["The learned potential PET-MAD, first guess at the structure, which DFT may not use (8 atoms): 15 s on 4 vCPUs (AMD EPYC).", "r²SCAN single point, 4 runs (8 atoms): from 17 s (162 k-points, light settings) to 33 s (36 k-points, spin-polarised) on 4 vCPUs (Intel Xeon), summing to 89 s.", "r²SCAN single point, 7 runs: from 14 s (8 atoms, 360 k-points) to 42 s (16 atoms, 80 k-points, spin-polarised, light settings) on 16 vCPUs (Intel Xeon), summing to 2.4 min.", "r²SCAN relaxation (8 atoms, 144 k-points, 5 steps): 24 s on 16 vCPUs (Intel Xeon).", "r²SCAN single point with band energies (8 atoms, 200 k-points, bands at 276 k-points): 46 s on 16 vCPUs (Intel Xeon).", "Together these used 63 vCPU-minutes."]}}